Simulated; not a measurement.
{"material": "amorphous SiO₂/largely crystalline HfO₂ with an oxide layer of 75% In and 25% Ca", "family": "dipole layers between amorphous silica and largely crystalline hafnia", "design": {"dopant": "Ca", "codopant": "In", "share": 75}, "added_cations_1e14_per_cm2": {"Ca": 1.81, "In": 5.44}, "method": "Learned potentials made this structure. NEP89 quenched the two films, and PET-MAD relaxed them, and then, with every mass set to 25 u, melted the middle of the stack at 5000 K, held it at 3200 K for 4.5 ps, cooled it to 1400 K in 9 ps and then to 100 K, and relaxed it. r²SCAN at 500 eV (PAW, Γ point, dipole correction) then relaxed it for up to 12 steps, towards 0.12 eV/Å. Atoms tagged 0 stayed where the potentials put them, and those tagged 2 moved as one body. The undoped stacks' and crystalline oxides' values were calculated beforehand in the DFT code, with the same PAW files. A threshold shift is the vacuum step of a blank, which is the same stack with a layer of HfO₂, less this stack's.", "check_against_measurements": "This method missed its check: for six elements, differences between mean shifts were 0.32 V off, where 0.25 was allowed and predicting no change gives 0.44. That supports a large change's direction, and not its size. The other quantities are unchecked. No measured shift was compared for Ca. No measured shift was compared for In.", "limits": "There is no silicon channel, gate metal or fixed charge, and the layer was put at the interface by hand. The potentials have no explicit long-range electrostatics. PET-MAD's energies favour large dipoles more than r²SCAN's do, so it probably exaggerates differences between layers. The slab's free faces can set its gap. The melt's height is fixed by an assumed volume for each oxide, which the added thickness mostly repeats.", "note": "This is one small glass. Its step scatters from glass to glass by 0.6 to 1.2 V, depending on the layer, so only the mean of many is a prediction. A state's shares are as the DFT code divides it among the atoms, and another division would give other shares.", "zero_of_the_shifts": "The blank only adds HfO₂ to HfO₂, which should shift nothing, yet its vacuum step lies 0.26 ± 0.05 V from that of the stack with no layer, for an unknown cause. So the zero of these shifts is unsure by about that much, and those from the blank were mostly more negative than the measured ones.", "threshold_shift_of_all_cells_V": {"mean": -0.485, "standard_error": 0.079, "cells": 127, "mean_from_the_stack_with_no_layer": -0.219}, "r2SCAN": {"vacuum_step_hafnia_less_silica_eV": -0.523, "slab_gap_eV": 2.868, "highest_filled_state_shares": {"O": 0.94, "Si": 0.04, "Hf": 0.0, "In": 0.0, "Ca": 0.01}, "lowest_empty_state_shares": {"O": 0.52, "Si": 0.03, "Hf": 0.02, "In": 0.41, "Ca": 0.01}, "threshold_shift_V": -0.977, "largest_force_left_eV_per_angstrom": 0.232, "dopants": {"Ca": {"effective_coordination_number": 4.88, "oxygen_bond_angstrom": 2.375, "share_of_its_oxygens_on_Si": 1.0, "share_of_its_oxygens_on_Hf": 0.17}, "In": {"effective_coordination_number": 4.48, "oxygen_bond_angstrom": 2.104, "share_of_its_oxygens_on_Si": 0.55, "share_of_its_oxygens_on_Hf": 0.4}}, "Si_O_Si_bridges": 39, "oxygens_on_one_Si": 18, "O_O_bonds": 0}, "structure_from_the_learned_potentials": {"cell_angstrom": [10.5, 10.5, 29.0], "elements": "O Si O O O O Si O O O Si O O O Si O O Si O Si O Si O O O Si O Si Si O Si Si O O O O Si O O O O O Si O O O O O Si Si Si Si O O O O O O O O Si O O Si Si Si O O Si O Si O O Hf O Hf Hf Hf Hf O Hf O Hf Hf O O Hf O Hf O Hf O Hf O O Hf O O O Hf O Hf O O O O O O O O O O Hf O O O O O O O O O O O Hf Hf Hf O Hf O O Hf O O O O Hf O Hf O Hf O O O In O O O O O In O In In O Ca O In O O In O Ca", "tags": "0101000010011010010001010111010000100011110111101101010110111110100100111122112212211212121122221111122122211221212221111222122111121211122221211111111111111111111", "positions_angstrom": [[2.121, 7.28, 5.202], [6.539, 8.554, 9.916], [10.264, 1.556, 7.937], [2.37, 8.467, 14.809], [2.691, 8.242, 7.691], [8.355, 8.876, 6.756], [4.831, 10.38, 6.086], [0.05, 10.174, 5.976], [9.423, 0.032, 11.756], [6.27, 8.581, 8.324], [0.687, 0.964, 6.713], [4.793, 2.886, 15.516], [1.553, 2.466, 9.741], [10.127, 7.461, 5.573], [5.514, 1.606, 16.17], [0.096, 8.623, 7.989], [5.405, 4.219, 6.352], [6.269, 5.659, 9.917], [1.073, 3.748, 7.542], [0.381, 2.865, 8.696], [3.674, 9.359, 5.507], [8.474, 3.568, 10.585], [3.021, 3.514, 5.679], [5.103, 7.138, 13.161], [0.8, 4.905, 5.218], [0.92, 9.099, 15.05], [4.171, 6.0, 16.281], [7.895, 0.511, 11.41], [0.868, 6.426, 5.786], [7.112, 4.308, 9.965], [1.425, 3.586, 5.966], [3.498, 0.993, 8.308], [4.831, 1.484, 5.611], [4.603, 10.494, 7.678], [7.823, 7.596, 13.483], [6.742, 6.724, 6.594], [9.913, 8.779, 6.526], [4.023, 2.496, 7.91], [3.475, 0.834, 9.894], [1.677, 5.08, 11.335], [0.366, 10.008, 13.816], [7.159, 7.004, 10.091], [6.857, 8.356, 6.838], [2.936, 7.321, 11.798], [0.257, 7.132, 12.274], [9.674, 3.62, 9.443], [4.993, 5.747, 10.993], [1.055, 6.288, 7.404], [1.478, 6.703, 11.372], [6.423, 7.138, 14.161], [1.317, 7.613, 8.294], [9.214, 7.968, 16.561], [0.813, 2.128, 5.563], [9.631, 10.485, 18.468], [2.126, 0.716, 7.456], [7.403, 9.836, 10.314], [2.949, 2.659, 11.798], [6.137, 9.443, 5.842], [1.516, 0.315, 11.526], [1.385, 7.203, 9.817], [4.515, 7.226, 11.676], [8.915, 4.436, 11.841], [1.076, 5.179, 16.801], [5.452, 5.758, 6.965], [0.241, 0.511, 12.555], [3.242, 7.932, 6.174], [4.287, 6.706, 6.358], [5.145, 8.415, 10.771], [4.372, 2.923, 6.367], [5.309, 5.519, 8.572], [2.351, 1.506, 10.875], [6.981, 0.468, 12.684], [4.38, 1.83, 19.951], [7.602, 5.852, 18.399], [2.625, 3.347, 21.777], [4.376, 4.761, 22.263], [4.344, 5.554, 18.217], [9.397, 3.167, 19.554], [4.375, 10.009, 22.276], [6.13, 5.873, 21.983], [6.37, 8.577, 19.74], [9.624, 3.344, 21.781], [0.875, 4.759, 22.263], [2.478, 8.443, 19.703], [0.938, 4.534, 20.066], [2.625, 0.621, 21.98], [9.732, 8.811, 19.668], [4.374, 8.635, 23.748], [0.658, 1.059, 17.561], [7.871, 3.386, 23.736], [4.331, 0.314, 18.422], [5.734, 1.864, 17.818], [9.626, 2.093, 23.365], [2.624, 8.595, 21.793], [4.372, 3.389, 23.734], [0.876, 10.007, 22.276], [7.756, 4.521, 20.136], [6.152, 4.455, 18.049], [2.558, 1.251, 18.271], [0.753, 5.934, 18.618], [7.75, 1.971, 19.488], [7.877, 4.759, 22.266], [0.875, 6.193, 23.794], [7.928, 9.789, 20.235], [4.376, 0.95, 23.793], [6.122, 3.349, 21.779], [6.123, 8.597, 21.793], [3.157, 3.85, 18.047], [5.739, 6.95, 18.726], [0.876, 0.949, 23.795], [0.878, 3.388, 23.734], [9.27, 2.282, 17.412], [2.626, 7.34, 23.372], [4.42, 4.502, 20.136], [7.881, 6.193, 23.797], [9.625, 0.616, 21.985], [6.127, 0.622, 21.983], [8.102, 7.389, 19.584], [6.628, 5.554, 14.483], [1.001, 2.427, 16.089], [1.048, 9.827, 20.102], [9.627, 5.871, 21.979], [9.623, 8.593, 21.792], [4.375, 6.194, 23.792], [6.006, 3.106, 19.625], [7.874, 10.007, 22.278], [6.126, 2.097, 23.364], [0.722, 7.374, 20.067], [2.574, 2.863, 19.684], [10.205, 7.963, 15.256], [2.851, 4.394, 14.161], [2.626, 2.098, 23.362], [4.366, 9.5, 20.145], [2.624, 5.874, 21.978], [3.323, 9.046, 17.905], [6.236, 9.889, 18.261], [7.841, 0.619, 17.743], [7.876, 0.948, 23.798], [9.627, 7.34, 23.372], [0.876, 8.635, 23.748], [6.127, 7.342, 23.374], [2.719, 6.597, 18.808], [7.871, 8.633, 23.75], [10.216, 4.677, 14.281], [4.802, 4.781, 14.623], [10.176, 7.73, 17.886], [8.202, 6.686, 16.647], [8.03, 2.006, 10.724], [8.396, 9.375, 16.573], [0.187, 2.048, 12.968], [4.022, 8.524, 15.964], [0.627, 2.152, 19.444], [1.24, 3.771, 12.956], [2.519, 3.799, 16.093], [4.508, 0.313, 16.264], [7.702, 9.881, 14.392], [0.908, 10.018, 16.378], [9.212, 6.069, 13.109], [5.959, 8.265, 15.24], [9.413, 4.785, 18.23], [9.956, 3.915, 16.158], [7.043, 1.145, 15.834], [3.327, 4.184, 10.145]]}, "structure_after_r2SCAN": {"cell_angstrom": [10.5, 10.5, 29.0], "elements": "O Si O O O O Si O O O Si O O O Si O O Si O Si O Si O O O Si O Si Si O Si Si O O O O Si O O O O O Si O O O O O Si Si Si Si O O O O O O O O Si O O Si Si Si O O Si O Si O O Hf O Hf Hf Hf Hf O Hf O Hf Hf O O Hf O Hf O Hf O Hf O O Hf O O O Hf O Hf O O O O O O O O O O Hf O O O O O O O O O O O Hf Hf Hf O Hf O O Hf O O O O Hf O Hf O Hf O O O In O O O O O In O In In O Ca O In O O In O Ca", "tags": "0101000010011010010001010111010000100011110111101101010110111110100100111122112212211212121122221111122122211221212221111222122111121211122221211111111111111111111", "positions_angstrom": [[2.121, 7.28, 5.202], [6.626, 8.527, 9.909], [10.264, 1.556, 7.937], [2.906, 8.704, 14.57], [2.691, 8.242, 7.691], [8.355, 8.876, 6.756], [4.831, 10.38, 6.086], [0.05, 10.174, 5.976], [9.406, 0.083, 12.043], [6.27, 8.581, 8.324], [0.687, 0.964, 6.713], [5.671, 2.884, 15.241], [1.598, 2.482, 9.7], [10.127, 7.461, 5.573], [6.283, 1.708, 16.092], [0.096, 8.623, 7.989], [5.405, 4.219, 6.352], [6.331, 5.627, 9.888], [1.073, 3.748, 7.542], [0.381, 2.865, 8.696], [3.674, 9.359, 5.507], [8.454, 3.524, 10.614], [3.021, 3.514, 5.679], [5.367, 7.133, 13.152], [0.8, 4.905, 5.218], [1.442, 9.255, 14.954], [4.787, 5.577, 16.205], [7.885, 0.46, 11.507], [0.868, 6.426, 5.786], [7.126, 4.245, 9.882], [1.425, 3.586, 5.966], [3.498, 0.993, 8.308], [4.831, 1.484, 5.611], [4.603, 10.494, 7.678], [8.144, 7.759, 13.327], [6.742, 6.724, 6.594], [9.913, 8.779, 6.526], [4.023, 2.496, 7.91], [3.486, 0.795, 9.878], [1.839, 5.05, 11.316], [0.661, 10.133, 13.818], [7.239, 6.965, 10.009], [6.857, 8.356, 6.838], [3.069, 7.28, 11.818], [0.349, 7.072, 12.218], [9.683, 3.572, 9.501], [5.111, 5.721, 11.019], [1.055, 6.288, 7.404], [1.607, 6.668, 11.361], [6.772, 7.272, 14.035], [1.317, 7.613, 8.294], [9.883, 7.992, 16.538], [0.813, 2.128, 5.563], [10.393, 10.561, 18.372], [2.126, 0.716, 7.456], [7.532, 9.776, 10.349], [3.054, 2.584, 11.752], [6.137, 9.443, 5.842], [1.467, 0.309, 11.398], [1.477, 7.2, 9.812], [4.648, 7.204, 11.717], [8.766, 4.433, 11.87], [1.604, 5.528, 16.651], [5.452, 5.758, 6.965], [0.35, 0.591, 12.562], [3.242, 7.932, 6.174], [4.287, 6.706, 6.358], [5.256, 8.382, 10.785], [4.372, 2.923, 6.367], [5.309, 5.519, 8.572], [2.355, 1.495, 10.824], [6.937, 0.33, 12.752], [5.093, 1.939, 19.91], [8.325, 5.939, 18.401], [3.361, 3.421, 21.744], [5.112, 4.836, 22.23], [5.077, 5.601, 18.193], [10.099, 3.241, 19.552], [5.111, 10.083, 22.243], [6.866, 5.948, 21.95], [7.075, 8.674, 19.69], [10.36, 3.418, 21.748], [1.611, 4.833, 22.23], [3.206, 8.57, 19.656], [1.657, 4.615, 20.065], [3.361, 0.696, 21.947], [10.456, 8.907, 19.616], [5.11, 8.709, 23.715], [1.373, 1.24, 17.467], [8.607, 3.46, 23.703], [5.044, 0.463, 18.397], [6.403, 2.017, 17.736], [10.362, 2.167, 23.332], [3.361, 8.67, 21.76], [5.108, 3.464, 23.701], [1.612, 10.081, 22.243], [8.472, 4.601, 20.114], [6.888, 4.543, 18.039], [3.263, 1.407, 18.202], [1.531, 6.027, 18.609], [8.459, 2.044, 19.462], [8.613, 4.833, 22.233], [1.611, 6.268, 23.761], [8.659, 9.88, 20.173], [5.112, 1.024, 23.76], [6.858, 3.423, 21.746], [6.859, 8.671, 21.76], [3.598, 4.08, 18.095], [6.449, 7.052, 18.64], [1.612, 1.023, 23.762], [1.614, 3.462, 23.701], [9.957, 2.38, 17.39], [3.362, 7.414, 23.339], [5.168, 4.601, 20.073], [8.617, 6.267, 23.764], [10.361, 0.69, 21.952], [6.864, 0.696, 21.95], [8.799, 7.486, 19.555], [7.156, 5.692, 14.285], [1.671, 2.716, 16.065], [1.763, 9.919, 20.08], [10.363, 5.946, 21.946], [10.36, 8.667, 21.758], [5.111, 6.269, 23.759], [6.737, 3.181, 19.598], [8.61, 10.081, 22.245], [6.862, 2.171, 23.33], [1.452, 7.466, 20.015], [3.237, 2.949, 19.663], [10.856, 8.043, 15.234], [3.398, 4.386, 14.0], [3.362, 2.172, 23.329], [5.083, 9.597, 20.096], [3.36, 5.948, 21.945], [3.961, 9.24, 17.838], [6.928, 10.036, 18.255], [8.587, 0.671, 17.725], [8.612, 1.022, 23.765], [10.363, 7.414, 23.339], [1.612, 8.709, 23.715], [6.863, 7.416, 23.341], [3.48, 6.75, 18.736], [8.607, 8.708, 23.717], [10.564, 4.689, 14.216], [5.419, 4.679, 14.36], [10.861, 7.804, 17.86], [8.931, 6.658, 16.59], [8.028, 1.959, 10.815], [9.012, 9.362, 16.565], [0.377, 2.147, 12.886], [4.484, 9.034, 15.783], [1.311, 2.224, 19.406], [1.633, 3.759, 13.032], [3.102, 4.233, 16.056], [5.2, 0.475, 16.223], [8.229, 9.917, 14.33], [1.601, 10.22, 16.241], [9.345, 5.988, 13.118], [6.355, 8.338, 15.18], [10.154, 4.869, 18.262], [10.536, 4.121, 16.187], [7.799, 1.166, 15.83], [3.462, 4.138, 10.14]]}, "run_times": ["melt and quench of 2 cells with the learned potential PET-MAD, 64 runs (163 atoms): 2,152 to 5,158 s each on 4 vCPUs (AMD EPYC, Intel Xeon).", "r²SCAN relaxation, 127 runs (163 atoms): 127 to 1,056 s each on 16 vCPUs (AMD EPYC, Intel Xeon).", "HSE06 single point, 4 runs (163 atoms): 449 to 488 s each on 16 vCPUs (AMD EPYC)."]}